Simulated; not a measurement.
{"material": "amorphous SiO₂/largely crystalline HfO₂ with an oxide layer of 75% Y and 25% Ti", "family": "dipole layers between amorphous silica and largely crystalline hafnia", "design": {"dopant": "Ti", "codopant": "Y", "share": 75}, "added_cations_1e14_per_cm2": {"Ti": 1.81, "Y": 5.44}, "method": "Learned potentials made this structure. NEP89 quenched the two films, and PET-MAD relaxed them, and then, with every mass set to 25 u, melted the middle of the stack at 5000 K, held it at 3200 K for 4.5 ps, cooled it to 1400 K in 9 ps and then to 100 K, and relaxed it. r²SCAN at 500 eV (PAW, Γ point, dipole correction) then relaxed it for up to 12 steps, towards 0.12 eV/Å. Atoms tagged 0 stayed where the potentials put them, and those tagged 2 moved as one body. The undoped stacks' and crystalline oxides' values were calculated beforehand in the DFT code, with the same PAW files. A threshold shift is the vacuum step of a blank, which is the same stack with a layer of HfO₂, less this stack's.", "check_against_measurements": "This method missed its check: for six elements, differences between mean shifts were 0.32 V off, where 0.25 was allowed and predicting no change gives 0.44. That supports a large change's direction, and not its size. The other quantities are unchecked. Measured with Ti alone, in other stacks: about +0.25 V for 1 nm of its oxide (Maeng et al., Applied Physics Letters 96, 082905, 2010). Measured with Y alone, in other stacks: −0.14 V for 0.1 nm of its oxide, and −0.22 V for 0.7 nm (Zheng et al., IEEE Transactions on Electron Devices, 2022).", "limits": "There is no silicon channel, gate metal or fixed charge, and the layer was put at the interface by hand. The potentials have no explicit long-range electrostatics. PET-MAD's energies favour large dipoles more than r²SCAN's do, so it probably exaggerates differences between layers. The slab's free faces can set its gap. The melt's height is fixed by an assumed volume for each oxide, which the added thickness mostly repeats.", "note": "This is one small glass. Its step scatters from glass to glass by 0.6 to 1.2 V, depending on the layer, so only the mean of many is a prediction. A state's shares are as the DFT code divides it among the atoms, and another division would give other shares.", "zero_of_the_shifts": "The blank only adds HfO₂ to HfO₂, which should shift nothing, yet its vacuum step lies 0.26 ± 0.05 V from that of the stack with no layer, for an unknown cause. So the zero of these shifts is unsure by about that much, and those from the blank were mostly more negative than the measured ones. This layer's mean shift is negative from the blank and positive from the stack with no layer, so the calculation doesn't show which way it moves a threshold.", "threshold_shift_of_all_cells_V": {"mean": -0.217, "standard_error": 0.07, "cells": 128, "mean_from_the_stack_with_no_layer": 0.047}, "r2SCAN": {"vacuum_step_hafnia_less_silica_eV": -0.737, "slab_gap_eV": 3.198, "highest_filled_state_shares": {"O": 0.96, "Si": 0.0, "Hf": 0.04, "Y": 0.0, "Ti": 0.0}, "lowest_empty_state_shares": {"O": 0.19, "Si": 0.01, "Hf": 0.0, "Y": 0.01, "Ti": 0.79}, "threshold_shift_V": -1.187, "largest_force_left_eV_per_angstrom": 0.115, "dopants": {"Ti": {"effective_coordination_number": 3.9, "oxygen_bond_angstrom": 1.829, "share_of_its_oxygens_on_Si": 0.57, "share_of_its_oxygens_on_Hf": 0.14}, "Y": {"effective_coordination_number": 5.29, "oxygen_bond_angstrom": 2.265, "share_of_its_oxygens_on_Si": 0.42, "share_of_its_oxygens_on_Hf": 0.62}}, "Si_O_Si_bridges": 40, "oxygens_on_one_Si": 16, "O_O_bonds": 0}, "structure_from_the_learned_potentials": {"cell_angstrom": [10.5, 10.5, 29.0], "elements": "O O O O O Si O Si O O O O Si O Si O Si O Si O O O O Si O Si Si Si O Si O O O Si O Si Si O Si Si O O Si O O Si O Si O O O O O O O Si Si O O O O Si O O O O O O Si O O Si O O O O Hf O Hf Hf Hf Hf O O O O O O O Hf O O O O O O Hf O Hf Hf O O O O O O Hf O O O O Hf O Hf O O O Hf O Hf O O O O Hf O O O O O Hf Hf Hf O O Hf Hf O O Hf O Hf Hf Hf Y Y O Y O O O Y Ti O Ti O Y Y O O O O O O O", "tags": "111010001010100110011111111010010001111111010010001100111010000001000010112111222221212221211121221211112122112121212222221122122212111112112112111111111111111111111", "positions_angstrom": [[4.958, 0.906, 10.691], [2.613, 7.433, 9.645], [5.14, 7.074, 10.46], [7.817, 4.798, 7.937], [8.412, 1.299, 11.859], [1.522, 1.25, 6.186], [5.402, 3.393, 7.68], [4.64, 0.647, 6.318], [9.597, 10.094, 15.566], [2.52, 8.545, 5.366], [3.981, 4.9, 9.661], [1.077, 5.396, 6.667], [4.882, 10.456, 9.361], [9.558, 6.74, 7.898], [8.636, 4.002, 6.781], [9.708, 1.08, 9.586], [5.533, 9.5, 14.421], [3.071, 0.876, 6.072], [10.462, 2.067, 8.54], [4.487, 10.236, 15.472], [5.02, 8.015, 14.159], [7.494, 6.955, 9.309], [2.004, 9.385, 16.372], [9.821, 5.188, 11.701], [1.305, 0.441, 13.989], [1.495, 9.919, 12.734], [3.612, 9.483, 16.621], [1.106, 8.886, 6.084], [7.101, 7.874, 11.759], [4.436, 5.568, 5.685], [0.708, 10.421, 5.624], [0.755, 3.154, 9.489], [4.964, 9.688, 5.684], [10.241, 6.297, 6.479], [1.336, 2.779, 5.581], [8.241, 9.485, 16.178], [3.688, 6.407, 10.308], [0.39, 2.118, 11.793], [4.337, 0.661, 12.199], [9.881, 0.962, 11.248], [5.461, 3.71, 16.485], [9.416, 5.339, 10.152], [2.011, 4.146, 6.213], [0.19, 10.119, 11.699], [1.316, 8.785, 7.71], [4.153, 4.334, 8.165], [2.845, 3.056, 11.157], [5.995, 3.208, 6.156], [0.04, 7.7, 5.701], [4.352, 5.691, 7.306], [10.045, 6.455, 12.658], [8.476, 7.889, 16.426], [7.597, 3.036, 6.05], [9.241, 5.176, 5.812], [3.28, 10.016, 9.406], [1.277, 3.2, 11.005], [6.564, 7.889, 10.252], [9.753, 3.099, 7.522], [7.025, 9.59, 15.083], [5.626, 4.54, 5.291], [3.855, 8.33, 7.605], [4.02, 8.399, 5.975], [4.667, 7.1, 5.239], [5.421, 1.825, 5.552], [1.115, 1.322, 7.731], [6.028, 9.293, 9.548], [2.792, 3.655, 7.566], [5.012, 0.698, 7.902], [2.661, 8.774, 8.628], [3.067, 4.83, 5.171], [3.426, 5.93, 11.843], [8.626, 5.834, 8.867], [0.22, 5.354, 17.829], [9.17, 0.098, 20.072], [2.089, 1.967, 23.828], [1.872, 3.239, 19.122], [3.525, 4.444, 19.547], [5.488, 0.017, 20.216], [7.339, 8.365, 23.4], [2.087, 5.779, 22.305], [0.338, 8.366, 23.403], [0.339, 3.115, 23.403], [7.339, 6.892, 22.012], [7.384, 5.538, 17.422], [0.338, 9.617, 21.818], [0.558, 0.527, 18.126], [0.339, 1.644, 22.013], [5.589, 7.22, 23.827], [0.339, 4.366, 21.82], [6.253, 3.227, 18.368], [9.086, 9.659, 23.774], [3.377, 5.55, 17.924], [1.988, 5.577, 20.243], [7.386, 8.066, 18.988], [9.087, 1.967, 23.826], [4.334, 2.585, 18.788], [3.839, 8.365, 23.404], [7.337, 1.642, 22.012], [3.9, 9.191, 19.828], [5.588, 5.778, 22.305], [7.198, 1.628, 19.087], [2.554, 1.696, 16.48], [5.566, 4.802, 19.468], [4.916, 7.608, 19.703], [2.088, 7.218, 23.829], [7.077, 2.854, 14.131], [5.587, 0.529, 22.302], [9.088, 7.218, 23.828], [7.963, 10.311, 17.551], [10.291, 8.126, 18.461], [3.836, 4.365, 21.822], [8.742, 6.812, 18.361], [7.338, 9.616, 21.817], [0.453, 4.295, 16.065], [3.836, 9.615, 21.819], [2.126, 8.376, 19.342], [2.086, 9.66, 23.777], [2.087, 0.53, 22.303], [0.338, 6.893, 22.014], [9.088, 0.53, 22.302], [5.588, 1.969, 23.827], [5.587, 4.41, 23.779], [9.271, 4.7, 15.19], [9.216, 5.807, 20.076], [7.338, 3.114, 23.403], [3.838, 1.643, 22.014], [1.996, 4.14, 14.851], [3.838, 6.891, 22.016], [7.336, 4.366, 21.82], [2.085, 4.41, 23.78], [9.099, 1.676, 18.079], [9.088, 5.779, 22.304], [7.29, 10.015, 19.575], [9.66, 2.904, 19.434], [3.868, 10.302, 18.03], [0.507, 9.604, 19.616], [2.628, 1.506, 18.476], [9.088, 4.408, 23.776], [2.193, 0.351, 20.162], [0.837, 0.543, 15.869], [5.589, 9.66, 23.776], [0.248, 4.482, 19.725], [7.283, 4.261, 15.587], [3.838, 3.114, 23.404], [5.411, 6.572, 17.952], [1.776, 7.158, 17.488], [0.875, 4.642, 11.708], [1.764, 6.279, 13.416], [5.463, 10.345, 13.038], [7.902, 2.959, 17.072], [10.4, 2.353, 16.435], [9.126, 6.82, 14.608], [4.308, 3.771, 12.062], [8.767, 4.135, 12.309], [7.518, 2.842, 12.425], [4.481, 4.586, 13.654], [3.83, 2.973, 15.123], [5.724, 6.555, 12.88], [4.001, 7.951, 16.914], [4.249, 2.08, 13.041], [7.116, 5.924, 14.424], [1.636, 8.373, 13.127], [0.773, 6.46, 15.437], [6.057, 3.674, 11.559], [2.918, 10.421, 12.074]]}, "structure_after_r2SCAN": {"cell_angstrom": [10.5, 10.5, 29.0], "elements": "O O O O O Si O Si O O O O Si O Si O Si O Si O O O O Si O Si Si Si O Si O O O Si O Si Si O Si Si O O Si O O Si O Si O O O O O O O Si Si O O O O Si O O O O O O Si O O Si O O O O Hf O Hf Hf Hf Hf O O O O O O O Hf O O O O O O Hf O Hf Hf O O O O O O Hf O O O O Hf O Hf O O O Hf O Hf O O O O Hf O O O O O Hf Hf Hf O O Hf Hf O O Hf O Hf Hf Hf Y Y O Y O O O Y Ti O Ti O Y Y O O O O O O O", "tags": "111010001010100110011111111010010001111111010010001100111010000001000010112111222221212221211121221211112122112121212222221122122212111112112112111111111111111111111", "positions_angstrom": [[4.858, 0.915, 10.698], [2.566, 7.433, 9.621], [5.08, 7.039, 10.389], [7.817, 4.798, 7.937], [8.264, 1.309, 11.775], [1.522, 1.25, 6.186], [5.402, 3.393, 7.68], [4.64, 0.647, 6.318], [9.132, 10.138, 15.399], [2.52, 8.545, 5.366], [3.913, 4.881, 9.651], [1.077, 5.396, 6.667], [4.861, 10.461, 9.366], [9.558, 6.74, 7.898], [8.636, 4.002, 6.781], [9.648, 1.088, 9.537], [5.082, 9.415, 14.401], [3.071, 0.876, 6.072], [10.462, 2.067, 8.54], [3.995, 10.201, 15.364], [4.584, 7.922, 14.143], [7.499, 6.955, 9.352], [1.511, 9.398, 16.304], [9.745, 5.162, 11.692], [1.018, 0.452, 13.932], [1.285, 9.931, 12.694], [3.116, 9.49, 16.543], [1.106, 8.886, 6.084], [6.96, 7.831, 11.804], [4.436, 5.568, 5.685], [0.708, 10.421, 5.624], [0.731, 3.156, 9.483], [4.964, 9.688, 5.684], [10.241, 6.297, 6.479], [1.336, 2.779, 5.581], [7.839, 9.469, 16.091], [3.615, 6.387, 10.282], [0.264, 2.093, 11.759], [4.128, 0.645, 12.156], [9.739, 0.958, 11.198], [5.068, 3.642, 16.355], [9.417, 5.303, 10.125], [2.011, 4.146, 6.213], [-0.011, 10.088, 11.65], [1.316, 8.785, 7.71], [4.153, 4.334, 8.165], [2.755, 3.023, 11.149], [5.995, 3.208, 6.156], [0.04, 7.7, 5.701], [4.352, 5.691, 7.306], [9.943, 6.454, 12.611], [8.164, 7.884, 16.302], [7.597, 3.036, 6.05], [9.241, 5.176, 5.812], [3.263, 10.02, 9.394], [1.188, 3.173, 11.016], [6.51, 7.864, 10.268], [9.753, 3.099, 7.522], [6.538, 9.516, 15.11], [5.626, 4.54, 5.291], [3.855, 8.33, 7.605], [4.02, 8.399, 5.975], [4.667, 7.1, 5.239], [5.421, 1.825, 5.552], [1.115, 1.322, 7.731], [5.994, 9.292, 9.581], [2.792, 3.655, 7.566], [5.012, 0.698, 7.902], [2.661, 8.774, 8.628], [3.067, 4.83, 5.171], [3.31, 5.951, 11.812], [8.626, 5.834, 8.867], [-0.264, 5.376, 17.736], [8.658, 0.114, 19.974], [1.562, 1.99, 23.719], [1.37, 3.27, 19.005], [3.027, 4.458, 19.447], [4.99, 0.044, 20.103], [6.812, 8.388, 23.292], [1.56, 5.802, 22.197], [-0.189, 8.389, 23.295], [-0.188, 3.138, 23.294], [6.812, 6.915, 21.904], [6.888, 5.584, 17.293], [-0.189, 9.64, 21.71], [0.07, 0.538, 18.003], [-0.188, 1.667, 21.904], [5.063, 7.243, 23.718], [-0.188, 4.39, 21.712], [5.78, 3.243, 18.265], [8.559, 9.682, 23.665], [2.906, 5.558, 17.821], [1.475, 5.601, 20.122], [6.876, 8.076, 18.816], [8.56, 1.99, 23.718], [3.844, 2.613, 18.669], [3.312, 8.388, 23.295], [6.81, 1.665, 21.904], [3.408, 9.222, 19.736], [5.061, 5.802, 22.196], [6.7, 1.614, 18.938], [2.088, 1.716, 16.394], [5.07, 4.815, 19.365], [4.434, 7.644, 19.653], [1.561, 7.241, 23.72], [6.93, 2.835, 14.067], [5.06, 0.552, 22.194], [8.561, 7.241, 23.72], [7.57, 10.299, 17.46], [9.805, 8.136, 18.412], [3.309, 4.388, 21.713], [8.267, 6.828, 18.248], [6.811, 9.639, 21.708], [0.078, 4.317, 15.997], [3.309, 9.638, 21.711], [1.63, 8.427, 19.281], [1.559, 9.683, 23.668], [1.561, 0.553, 22.195], [-0.188, 6.916, 21.905], [8.561, 0.553, 22.193], [5.061, 1.992, 23.719], [5.061, 4.434, 23.67], [8.907, 4.744, 15.141], [8.696, 5.814, 19.962], [6.811, 3.137, 23.295], [3.312, 1.666, 21.905], [1.656, 4.172, 14.789], [3.311, 6.914, 21.908], [6.809, 4.389, 21.711], [1.558, 4.433, 23.671], [8.636, 1.696, 17.977], [8.562, 5.802, 22.195], [6.789, 10.027, 19.466], [9.18, 2.892, 19.36], [3.379, 10.334, 17.931], [-0.002, 9.638, 19.524], [2.14, 1.537, 18.391], [8.561, 4.431, 23.668], [1.68, 0.394, 20.058], [0.376, 0.56, 15.766], [5.062, 9.683, 23.668], [-0.262, 4.496, 19.63], [6.906, 4.296, 15.51], [3.311, 3.137, 23.296], [4.952, 6.618, 17.906], [1.304, 7.165, 17.465], [0.789, 4.599, 11.738], [1.617, 6.306, 13.458], [5.143, 10.205, 12.987], [7.495, 3.042, 17.027], [9.968, 2.383, 16.326], [8.839, 6.842, 14.472], [4.198, 3.727, 12.08], [8.656, 4.139, 12.276], [7.392, 2.852, 12.383], [4.264, 4.555, 13.658], [3.421, 2.929, 15.072], [5.46, 6.566, 12.835], [3.522, 7.972, 16.867], [4.109, 2.04, 13.038], [6.826, 5.948, 14.337], [1.488, 8.4, 13.1], [0.444, 6.473, 15.379], [5.936, 3.711, 11.546], [2.666, 10.505, 11.996]]}, "run_times": ["melt and quench of 2 cells with the learned potential PET-MAD, 64 runs (165 atoms): 2,120 to 9,281 s each on 4 vCPUs (AMD EPYC, Intel Xeon).", "r²SCAN relaxation, 128 runs (165 atoms): 113 to 1,138 s each on 16 vCPUs (AMD EPYC, Intel Xeon).", "HSE06 single point, 4 runs (165 atoms): 720 to 931 s each on 16 vCPUs (Intel Xeon)."]}